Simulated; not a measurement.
{"formula": "Y3Zn2In9", "space_group": "Immm", "property": "electric field gradients and quadrupole couplings", "method": {"name": "r²SCAN", "program": "dft", "known_error": "In our tests on 74 crystals, 83 quadrupole couplings of various elements lay typically 10% from the measured ones, and within 25% four times in five, though small ones can be far off."}, "notes": ["The gradients are for atoms at rest. Vzz is the tensor's principal value of largest size. A coupling is the size of eQVzz/h, for the isotope's tabulated quadrupole moment Q (Stone, IAEA, INDC(NDS)-0833, 2021). A site's number counts its element's sites in the structure's order.", "Spin–orbit coupling is left out, which can move the gradients at and beside In. In our tests it moved some heavy elements' by next to nothing, and Bi's in Bi₂Se₃ by over half."], "caution": "Some of these results are doubtful; see the notes after them.", "structure": {"cell": {"a": 4.503, "b": 11.443, "c": 13.003}, "sites": [["Y", "2a", 0, 0, 0], ["Y", "4i", 0, 0, 0.3153], ["Zn", "4h", 0, 0.1803, 0.5], ["In", "2d", 0.5, 0, 0.5], ["In", "8l", 0, 0.2858, 0.1401], ["In", "8l", 0, 0.3748, 0.354]], "relaxed_in": "r²SCAN", "starting_structure": "a guess, made by putting other elements into a known structure and scaling its cell"}, "values": {"sites": {"Y1": {"Vzz_1e21_V_per_m2": 5.21, "asymmetry": 0.02}, "Y2": {"Vzz_1e21_V_per_m2": -2.33, "asymmetry": 0.82}, "Zn": {"Vzz_1e21_V_per_m2": -1.74, "asymmetry": 0.73, "isotope": "67Zn", "quadrupole_coupling_size_MHz": 5.14, "highest_NQR_line_MHz": 1.42}, "In1": {"Vzz_1e21_V_per_m2": 11.0, "asymmetry": 0.66, "Vzz_axis": "along b", "isotope": "115In", "quadrupole_coupling_size_MHz": 204, "highest_NQR_line_MHz": 32.9}, "In2": {"Vzz_1e21_V_per_m2": 7.24, "asymmetry": 0.26, "Vzz_axis": "at 73° to its shortest bond (to In)", "isotope": "115In", "quadrupole_coupling_size_MHz": 135, "highest_NQR_line_MHz": 22.4}, "In3": {"Vzz_1e21_V_per_m2": 5.54, "asymmetry": 0.59, "Vzz_axis": "at 13° to its shortest bond (to In)", "isotope": "115In", "quadrupole_coupling_size_MHz": 103, "highest_NQR_line_MHz": 16.8}}}, "ground_state": {"method": "r²SCAN", "program": "dft", "energy_above_hull_meV_per_atom": 126, "magnetic_order": "none"}, "notes_on_the_results": {"notes": ["By Löwdin's projections, In1's p orbital along the axis of Vzz holds 0.68 electrons, and the two across it 0.86 each on average; In2's p orbital along the axis of Vzz holds 0.67 electrons, and the two across it 0.79 each on average; In3's p orbital along the axis of Vzz holds 0.74 electrons, and the two across it 0.79 each on average. These counts move charge from anions to cations, so they compare only between sites with like neighbours, and to about 0.03 electron. In our tests an imbalance of under 0.2 electron followed the gradient poorly.", "At Y1, Y2 and Zn, a coarser mesh of k-points may change the gradient by up to a quarter, or by 0.04 × 10²¹ V/m² where it is small.", "Where the asymmetry is near 1, Vzz's sign and axis say little."]}, "run_times": {"this_property": ["r²SCAN single point with electric field gradients, 2 runs (14 atoms): 17 s (288 k-points) and 19 s (576 k-points) on 16 vCPUs (AMD EPYC).", "r²SCAN single point (14 atoms, 288 k-points): 20 s on 16 vCPUs (AMD EPYC).", "Together these used 15 vCPU-minutes."]}}